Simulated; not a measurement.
{"formula": "Sr4RhBi", "space_group": "C2/c", "property": "relaxed structure and formation energy", "method": {"name": "r²SCAN", "program": "our DFT code", "known_error": "On alloys and other crystals with few anions or none in our tests, it missed measured formation enthalpies by 0.05 eV per atom and volumes by 1.5% on average. Its competing phases and elements may have used any of our builds. Put on one zero, their energies agreed within 0.13 meV per atom in nine of ten, but about one magnetic run in fifty ended in another state."}, "notes": ["A learned potential took the relaxation's first steps, and DFT finished it. No distortion of lower symmetry was looked for, except any that an order of spins or orbitals brings, so the crystal may be unstable against one.", "The values with spin–orbit coupling rest on a further run, with no atom moved and the spins started along c. All the others leave it out. In our tests on six compounds, our DFT code and VASP differed by 0.01 eV per atom on average in the coupling's effect on the formation energy.", "The hull is built from a list of measured and predicted phases of these elements, in the same method. Most of those were relaxed by a learned potential and then loosely by DFT, which in a few left the potential's cell as it was.", "In our tests the cohesive energies of 22 transition metals missed by 0.4 eV per atom on average, and a compound carries its elements' errors in proportion.", "Without spin–orbit coupling, which lowers free atoms of Tl, Pb, Bi and Po, the cohesive energy is too high.", "The states at the Fermi level are averaged over about 0.1 eV.", "A label such as Sr1 counts that element's sites, in the structure's order.", "The formation energy is relative to fcc Sr (ferromagnetic in r²SCAN, unlike the real metal; the moments lower that metal by about 8 meV per Sr atom), fcc Rh and rhombohedral Bi.", "Our list of phases has no other structure of this formula, so none was compared.", "r²SCAN can give a metal moments that are too large, or that the real one lacks, and can choose the wrong order."], "caution": "Some of these results are doubtful; see the notes after them.", "structure": {"cell": {"a": 10.038, "b": 14.82, "c": 6.963, "beta": 120.41}, "sites": [["Sr", "8f", 0.1149, 0.17, 0.0822], ["Sr", "8f", 0.2223, 0.4408, 0.304], ["Rh", "4e", 0, 0.0003, 0.25], ["Bi", "4e", 0, 0.6332, 0.25]], "relaxed_in": "r²SCAN", "before_relaxation": {"source": "a calculated one from the Alexandria database", "space_group": "C2/c", "cell": {"a": 10.033, "b": 14.83, "c": 6.897, "beta": 118.74}, "sites": [["Sr", "8f", 0.1139, 0.1683, 0.0777], ["Sr", "8f", 0.2203, 0.4378, 0.3105], ["Rh", "4e", 0, 0.0001, 0.25], ["Bi", "4e", 0, 0.6338, 0.25]]}}, "values": {"formation_energy_eV_per_atom": -0.54, "energy_above_hull_meV_per_atom": 53, "cohesive_energy_eV_per_atom": 3.02, "band_gap_eV": 0.0, "states_at_fermi_level_per_eV_per_atom": 0.38, "unenhanced_sommerfeld_coefficient_mJ_per_K2_per_mol_of_atoms": 0.9, "density_g_per_cm3": 4.93, "volume_Å3_per_atom": 37.22, "magnetic_order": "ferromagnetic", "kind_of_order_is_decided_in_this_method": false, "net_moment_μB_per_formula_unit": 0.2, "formation_energy_with_spin_orbit_eV_per_atom": -0.53, "band_gap_with_spin_orbit_eV": 0.0, "states_at_fermi_level_with_spin_orbit_per_eV_per_atom": 0.41, "dimensions_of_bonding": 3, "is_polar": false, "nearest_neighbours_Å": {"Sr–Rh": 3.07, "Sr–Bi": 3.47}, "neighbours": {"Sr1": "2 Rh at 3.22 Å, 2 Bi at 3.47 and 3.53 Å and 8 Sr at 3.68 to 4.24 Å", "Sr2": "2 Rh at 3.07 and 3.12 Å (68° apart), 2 Bi at 3.51 and 3.52 Å and 8 Sr at 3.68 to 4.24 Å", "Rh": "8 Sr (2 at 3.07, 2 at 3.12 and 4 at 3.22 Å) and 2 Rh at 3.48 Å", "Bi": "8 Sr at 3.47 to 3.53 Å"}, "lowest_mixture_of_other_formulas": [{"formula": "Sr5Rh2Bi", "space_group": "I4/mcm", "share_of_atoms": 0.564, "formation_energy_eV_per_atom": -0.511, "structure_is_by_analogy": true}, {"formula": "Sr5Bi3", "space_group": "P6_3/mcm", "share_of_atoms": 0.256, "formation_energy_eV_per_atom": -1.086, "structure_is_from": "the Materials Project"}, {"formula": "Sr6Rh", "space_group": "Pnma", "share_of_atoms": 0.179, "formation_energy_eV_per_atom": -0.149, "structure_is_from": "Alexandria"}], "energy_above_that_mixture_meV_per_atom": 53}, "notes_on_the_results": {"notes": ["A rougher run with slight opposed spins ended close enough in energy to parallel spins that those may not be the lowest, so the kind of order isn't decided."]}, "run_times": {"relaxation_and_ground_state": ["The learned potential PET-MAD, first guess at the structure, which DFT may not use (12 atoms): 15 s on 4 vCPUs (AMD EPYC).", "Our DFT code, r²SCAN single point, 2 runs (12 atoms): 16 s (80 k-points, light settings) and 33 s (24 k-points, spin-polarised) on 4 vCPUs (AMD EPYC).", "Our DFT code, r²SCAN single point, 7 runs (12 atoms, 80 k-points, spin-polarised, light settings): 9 to 62 s each on 16 vCPUs (AMD EPYC), summing to 3.8 min.", "Our DFT code, r²SCAN relaxation, 5 runs (12 atoms): from 21 s (90 k-points, 6 steps) to 1.8 min (90 k-points, spin-polarised, 9 steps) on 16 vCPUs (AMD EPYC), summing to 3.8 min.", "Our DFT code, r²SCAN single point with band energies (12 atoms, 224 k-points, bands at 145 k-points, spin-polarised): 64 s on 16 vCPUs (AMD EPYC).", "Our DFT code, r²SCAN single point with density of states (12 atoms, 40 k-points, 320-point k-mesh for the density of states, spin-polarised): 47 s on 16 vCPUs (AMD EPYC).", "Our DFT code, r²SCAN+SOC single point with density of states (12 atoms, 40 k-points, 320-point k-mesh for the density of states): 2.1 min on 16 vCPUs (AMD EPYC).", "Together these used 3.1 vCPU-hours."]}}